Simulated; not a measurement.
{"formula": "Hg7InS6Cl5", "space_group": "P-1", "property": "the gap, split-off energies, and Rashba and valley splittings of an insulator", "method": {"name": "a study of the band edges with spin–orbit coupling, starting from the crystal as relaxed in r²SCAN+rVV10", "program": "dft", "settings": {"functional": "r2SCAN"}, "run_in": "r²SCAN with spin–orbit coupling", "as_run": ["The DFT code calculated the crystal again in r²SCAN with spin–orbit coupling, self-consistently and with no atom moved."], "in_general": "The DFT code finds the band edges self-consistently with spin–orbit coupling, on the ground state's structure. A Rashba or other linear coefficient is half the slope at which the spins' branches part, from where time reversal joins them. In r²SCAN, split-off energies lie typically 5% under the measurements in Carrier and Wei (arXiv:cond-mat/0403409). One giant Rashba splitting matches Sakano's photoemission (arXiv:1205.3005). The gaps are too narrow. The DFT code gives the levels and spins. Our own scripts take their differences and slopes, and take the crystal field out of a split-off energy by Hopfield's model."}, "notes": ["The DFT code calculated the crystal again in r²SCAN with spin–orbit coupling, self-consistently and with no atom moved.", "The crystal has an inversion, which with time reversal keeps every level twofold, so no band's spins are split."], "structure": {"cell": {"a": 7.41, "b": 10.382, "c": 13.747, "alpha": 108.74, "beta": 104.99, "gamma": 93.9}, "sites": [["Hg", "1a", 0, 0, 0], ["Hg", "1h", 0.5, 0.5, 0.5], ["Hg", "2i", 0.0277, 0.3893, 0.663], ["Hg", "2i", 0.2147, 0.368, 0.9444], ["Hg", "2i", 0.2887, 0.1239, 0.5617], ["Hg", "2i", 0.3125, 0.7139, 0.9404], ["Hg", "2i", 0.3703, 0.9571, 0.23], ["Hg", "2i", 0.3762, 0.4589, 0.2306], ["In", "2i", 0.1185, 0.8624, 0.6763], ["S", "2i", 0.0432, 0.4995, 0.8512], ["S", "2i", 0.1292, 0.2899, 0.5064], ["S", "2i", 0.1307, 0.8324, 0.0657], ["S", "2i", 0.3609, 0.6249, 0.3924], ["S", "2i", 0.3672, 0.2696, 0.0732], ["S", "2i", 0.396, 0.9311, 0.6015], ["Cl", "2i", 0.0261, 0.9215, 0.3282], ["Cl", "2i", 0.1372, 0.2059, 0.2489], ["Cl", "2i", 0.2611, 0.6454, 0.6687], ["Cl", "2i", 0.3226, 0.9748, 0.8674], ["Cl", "2i", 0.4829, 0.3191, 0.8301]], "relaxed_in": "r²SCAN+rVV10", "starting_structure": "a measured one from the Crystallography Open Database"}, "values": {"band_gap_with_spin–orbit_coupling_in_r²SCAN_in_eV": 1.9, "split-off_energy_of_the_valence_edge_in_r²SCAN_in_eV": null, "spin_splitting_at_the_valence_edge_in_r²SCAN_in_meV": 0, "linear_coefficient_of_the_valence_edge's_spin_splitting_in_r²SCAN_in_eV_Å": 0, "share_of_Rashba's_pattern_in_the_valence_edge's_spins_in_r²SCAN_in_%": 0, "share_of_the_valence_edge's_spins_on_one_axis_in_r²SCAN_in_%": null, "overall_share_of_the_valence_edge's_spins_on_one_axis_in_r²SCAN_in_%": null, "split-off_energy_of_the_conduction_edge_in_r²SCAN_in_eV": null, "spin_splitting_at_the_conduction_edge_in_r²SCAN_in_meV": 0, "linear_coefficient_of_the_conduction_edge's_spin_splitting_in_r²SCAN_in_eV_Å": 0, "share_of_Rashba's_pattern_in_the_conduction_edge's_spins_in_r²SCAN_in_%": 0, "share_of_the_conduction_edge's_spins_on_one_axis_in_r²SCAN_in_%": null, "overall_share_of_the_conduction_edge's_spins_on_one_axis_in_r²SCAN_in_%": null, "valley_splitting_of_the_valence_edge_in_r²SCAN_in_meV": 0}, "notes_on_the_results": {"notes": ["Band gap with the coupling: 1.90 eV, indirect, from the zone-boundary point k = (0, 0.5, −0.5) to Γ, against 1.89 eV without it. At the conduction edge's k-point the direct gap is only 31 meV wider. Here k is in the reciprocal axes of the conventional cell.", "Without the coupling, neither edge is a threefold level that lies clear of the other bands, so no split-off energy is given."]}, "run_times": {"this_calculation": ["r²SCAN single point, 2 runs (38 atoms): 30 s (12 k-points) and 31 s (54 k-points) on 16 vCPUs.", "r²SCAN single point with band energies, 2 runs (38 atoms, 12 k-points): 30 s (bands at 29 k-points) and 68 s (bands at 74 k-points) on 16 vCPUs (AMD EPYC).", "r²SCAN+SOC single point with band energies (38 atoms, 12 k-points, with a search for the band edges over many further k-points): 56 s on 16 vCPUs (AMD EPYC).", "Together these used 57 vCPU-minutes."]}}